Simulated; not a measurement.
{"series": "A film of a polar (Pca2₁) fluorite-type crystal (001), 8 cation planes thick, at the polar bulk's lattice, between IrAl(110) electrodes", "what_changes": "the film", "about": "These values are gathered from the members' own records, and the series may have further members that aren't given here. A pair of members is compared in the methods that have both. The methods disagree on it if two put it in opposite orders, each by more than any stated margin, and it's otherwise too close to tell if one is within that margin. Signs are counted likewise. A percentage is null where the mean size is within the margin. Agreement between methods doesn't show that they're right.", "quantities": [{"quantity": "the electron barrier at the top electrode, with the polarisation pointing towards it, with HSE06's band edges, in eV", "methods_and_checks": ["Each is a shorted, periodic stack at 0 K, relaxed in r²SCAN+rVV10 in VASP from one domain, with interfaces that the learned potential PET-MAD proposed. The other methods are single points on that structure. The electrodes are strained onto the film, by amounts and in cells that can differ between members. An alloy is one ordered arrangement. A stack with an electrode of pure Fe, Co or Ni has collinear spin, and any other has no spin, even if it's magnetic. A barrier is the distance from the Fermi level to the film's band edge, extrapolated to its outermost cations along the straight line of the electrostatic potential at its middle's atoms, whose slope is the field. In a polar (001) fluorite that line is fitted with a tail from each face, which falls to 31% a plane, so its field is the one that the middle would have without the faces' distortions. The values with HSE06's edges are r²SCAN+rVV10's, moved by HSE06's shift of the edge in the film's bulk, so for one bulk their changes are r²SCAN+rVV10's own. These ideal interfaces miss our marks against measured ones, which are rough, oxidised and full of defects. Our 52 barriers with HSE06's edges are a mean of 0.6 eV (28%) off, counting three that we couldn't calculate as wholly wrong, and their changes between electrodes 0.47 eV (94%), with 71% of signs right. In GaN the Fermi level always came out too near the valence band, by up to 1.2 eV. In our own tests, HSE06 in the whole stack differed from its edges alone by a mean of 0.15 eV, and by up to 0.7 (25%). An electrode twice as thick moved two stacks' barriers by up to 0.07 eV (3%), and Quantum ESPRESSO matched VASP's PBEsol barriers to a mean of 0.01 eV (under 1%). Faces of nearly the same energy can have very different barriers, and the search can miss a lower one. Between HfO₂, Hf₀.₅Zr₀.₅O₂ and ZrO₂ on one electrode, beyond the usual shift between those films, 30% of the barriers differed by over 0.25 eV (14% of their mean), and the worst by 2.5 eV, which can reverse the change on switching. So such a difference may come from the face that was found, and not from the film or electrode."], "members": [{"member": "HfO₂", "note": "Its cell has 79 Å², with an electrode strained by up to 3%. It has doubts on the k-mesh.", "HSE06's edges on r²SCAN+rVV10's line-up": 3.14}, {"member": "Hf₀.₅Zr₀.₅O₂", "note": "Its cell has 79 Å², with an electrode strained by up to 3%.", "HSE06's edges on r²SCAN+rVV10's line-up": 2.83}, {"member": "ZrO₂", "note": "Its cell has 80 Å², with an electrode strained by up to 4%. The film is reconstructed at the face that the polarisation points away from, which can move a barrier by several tenths of an eV. It has doubts on the k-mesh.", "HSE06's edges on r²SCAN+rVV10's line-up": 2.65}]}, {"quantity": "the electron barrier at the top electrode, with the polarisation pointing towards it, in eV", "methods_and_checks": ["Each is a shorted, periodic stack at 0 K, relaxed in r²SCAN+rVV10 in VASP from one domain, with interfaces that the learned potential PET-MAD proposed. The other methods are single points on that structure. The electrodes are strained onto the film, by amounts and in cells that can differ between members. An alloy is one ordered arrangement. A stack with an electrode of pure Fe, Co or Ni has collinear spin, and any other has no spin, even if it's magnetic. A barrier is the distance from the Fermi level to the film's band edge, extrapolated to its outermost cations along the straight line of the electrostatic potential at its middle's atoms, whose slope is the field. In a polar (001) fluorite that line is fitted with a tail from each face, which falls to 31% a plane, so its field is the one that the middle would have without the faces' distortions. These ideal interfaces miss our marks against measured ones, which are rough, oxidised and full of defects. Our 52 barriers with HSE06's edges are a mean of 0.6 eV (28%) off, counting three that we couldn't calculate as wholly wrong, and their changes between electrodes 0.47 eV (94%), with 71% of signs right. In GaN the Fermi level always came out too near the valence band, by up to 1.2 eV. In our own tests, HSE06 in the whole stack differed from its edges alone by a mean of 0.15 eV, and by up to 0.7 (25%). An electrode twice as thick moved two stacks' barriers by up to 0.07 eV (3%), and Quantum ESPRESSO matched VASP's PBEsol barriers to a mean of 0.01 eV (under 1%). Faces of nearly the same energy can have very different barriers, and the search can miss a lower one. Between HfO₂, Hf₀.₅Zr₀.₅O₂ and ZrO₂ on one electrode, beyond the usual shift between those films, 30% of the barriers differed by over 0.25 eV (14% of their mean), and the worst by 2.5 eV, which can reverse the change on switching. So such a difference may come from the face that was found, and not from the film or electrode."], "members": [{"member": "HfO₂", "note": "Its cell has 79 Å², with an electrode strained by up to 3%. It has doubts on the k-mesh.", "r²SCAN+rVV10": 2.72, "PBEsol": 2.4, "LDA": 2.28, "RPBE": 2.53, "TASK": 3.27}, {"member": "Hf₀.₅Zr₀.₅O₂", "note": "Its cell has 79 Å², with an electrode strained by up to 3%.", "r²SCAN+rVV10": 2.4, "PBEsol": 2.09, "LDA": 2.01, "RPBE": 2.17, "TASK": 2.8}, {"member": "ZrO₂", "note": "Its cell has 80 Å², with an electrode strained by up to 4%. The film is reconstructed at the face that the polarisation points away from, which can move a barrier by several tenths of an eV. It has doubts on the k-mesh.", "r²SCAN+rVV10": 2.24, "PBEsol": 1.94, "LDA": 1.88, "RPBE": 2.0, "TASK": 2.62}], "agreement": {"margin": 0.05, "all methods": {"on_each_member's_sign": {"agree": 3, "disagree": 0}, "on_each_pair's_order": {"agree": 3, "disagree": 0}}, "PBEsol against r²SCAN+rVV10": {"on_each_member's_sign": {"agree": 3, "disagree": 0}, "on_each_pair's_order": {"agree": 3, "disagree": 0}, "mean_difference": -0.31, "mean_absolute_difference_as_percent_of_the_mean_size": 12.6, "mean_absolute_difference_in_changes_between_members_as_percent_of_their_mean_size": 4.2}, "LDA against r²SCAN+rVV10": {"on_each_member's_sign": {"agree": 3, "disagree": 0}, "on_each_pair's_order": {"agree": 3, "disagree": 0}, "mean_difference": -0.397, "mean_absolute_difference_as_percent_of_the_mean_size": 16.2, "mean_absolute_difference_in_changes_between_members_as_percent_of_their_mean_size": 16.7}, "RPBE against r²SCAN+rVV10": {"on_each_member's_sign": {"agree": 3, "disagree": 0}, "on_each_pair's_order": {"agree": 3, "disagree": 0}, "mean_difference": -0.22, "mean_absolute_difference_as_percent_of_the_mean_size": 9.0, "mean_absolute_difference_in_changes_between_members_as_percent_of_their_mean_size": 10.4}, "TASK against r²SCAN+rVV10": {"on_each_member's_sign": {"agree": 3, "disagree": 0}, "on_each_pair's_order": {"agree": 3, "disagree": 0}, "mean_difference": 0.443, "mean_absolute_difference_as_percent_of_the_mean_size": 18.1, "mean_absolute_difference_in_changes_between_members_as_percent_of_their_mean_size": 35.4}}}, {"quantity": "the electron barrier at the top electrode, with the polarisation pointing away from it, with HSE06's band edges, in eV", "methods_and_checks": ["Each is a shorted, periodic stack at 0 K, relaxed in r²SCAN+rVV10 in VASP from one domain, with interfaces that the learned potential PET-MAD proposed. The other methods are single points on that structure. The electrodes are strained onto the film, by amounts and in cells that can differ between members. An alloy is one ordered arrangement. A stack with an electrode of pure Fe, Co or Ni has collinear spin, and any other has no spin, even if it's magnetic. A barrier is the distance from the Fermi level to the film's band edge, extrapolated to its outermost cations along the straight line of the electrostatic potential at its middle's atoms, whose slope is the field. In a polar (001) fluorite that line is fitted with a tail from each face, which falls to 31% a plane, so its field is the one that the middle would have without the faces' distortions. The values with HSE06's edges are r²SCAN+rVV10's, moved by HSE06's shift of the edge in the film's bulk, so for one bulk their changes are r²SCAN+rVV10's own. These ideal interfaces miss our marks against measured ones, which are rough, oxidised and full of defects. Our 52 barriers with HSE06's edges are a mean of 0.6 eV (28%) off, counting three that we couldn't calculate as wholly wrong, and their changes between electrodes 0.47 eV (94%), with 71% of signs right. In GaN the Fermi level always came out too near the valence band, by up to 1.2 eV. In our own tests, HSE06 in the whole stack differed from its edges alone by a mean of 0.15 eV, and by up to 0.7 (25%). An electrode twice as thick moved two stacks' barriers by up to 0.07 eV (3%), and Quantum ESPRESSO matched VASP's PBEsol barriers to a mean of 0.01 eV (under 1%). Faces of nearly the same energy can have very different barriers, and the search can miss a lower one. Between HfO₂, Hf₀.₅Zr₀.₅O₂ and ZrO₂ on one electrode, beyond the usual shift between those films, 30% of the barriers differed by over 0.25 eV (14% of their mean), and the worst by 2.5 eV, which can reverse the change on switching. So such a difference may come from the face that was found, and not from the film or electrode."], "members": [{"member": "HfO₂", "note": "Its cell has 79 Å², with an electrode strained by up to 3%. It has doubts on the k-mesh.", "HSE06's edges on r²SCAN+rVV10's line-up": 2.89}, {"member": "Hf₀.₅Zr₀.₅O₂", "note": "Its cell has 79 Å², with an electrode strained by up to 3%.", "HSE06's edges on r²SCAN+rVV10's line-up": 2.56}, {"member": "ZrO₂", "note": "Its cell has 80 Å², with an electrode strained by up to 4%. The film is reconstructed at the face that the polarisation points away from, which can move a barrier by several tenths of an eV. It has doubts on the k-mesh.", "HSE06's edges on r²SCAN+rVV10's line-up": 2.26}]}, {"quantity": "the electron barrier at the top electrode, with the polarisation pointing away from it, in eV", "methods_and_checks": ["Each is a shorted, periodic stack at 0 K, relaxed in r²SCAN+rVV10 in VASP from one domain, with interfaces that the learned potential PET-MAD proposed. The other methods are single points on that structure. The electrodes are strained onto the film, by amounts and in cells that can differ between members. An alloy is one ordered arrangement. A stack with an electrode of pure Fe, Co or Ni has collinear spin, and any other has no spin, even if it's magnetic. A barrier is the distance from the Fermi level to the film's band edge, extrapolated to its outermost cations along the straight line of the electrostatic potential at its middle's atoms, whose slope is the field. In a polar (001) fluorite that line is fitted with a tail from each face, which falls to 31% a plane, so its field is the one that the middle would have without the faces' distortions. These ideal interfaces miss our marks against measured ones, which are rough, oxidised and full of defects. Our 52 barriers with HSE06's edges are a mean of 0.6 eV (28%) off, counting three that we couldn't calculate as wholly wrong, and their changes between electrodes 0.47 eV (94%), with 71% of signs right. In GaN the Fermi level always came out too near the valence band, by up to 1.2 eV. In our own tests, HSE06 in the whole stack differed from its edges alone by a mean of 0.15 eV, and by up to 0.7 (25%). An electrode twice as thick moved two stacks' barriers by up to 0.07 eV (3%), and Quantum ESPRESSO matched VASP's PBEsol barriers to a mean of 0.01 eV (under 1%). Faces of nearly the same energy can have very different barriers, and the search can miss a lower one. Between HfO₂, Hf₀.₅Zr₀.₅O₂ and ZrO₂ on one electrode, beyond the usual shift between those films, 30% of the barriers differed by over 0.25 eV (14% of their mean), and the worst by 2.5 eV, which can reverse the change on switching. So such a difference may come from the face that was found, and not from the film or electrode."], "members": [{"member": "HfO₂", "note": "Its cell has 79 Å², with an electrode strained by up to 3%. It has doubts on the k-mesh.", "r²SCAN+rVV10": 2.46, "PBEsol": 2.12, "LDA": 2.01, "RPBE": 2.26, "TASK": 3.0}, {"member": "Hf₀.₅Zr₀.₅O₂", "note": "Its cell has 79 Å², with an electrode strained by up to 3%.", "r²SCAN+rVV10": 2.14, "PBEsol": 1.81, "LDA": 1.74, "RPBE": 1.88, "TASK": 2.53}, {"member": "ZrO₂", "note": "Its cell has 80 Å², with an electrode strained by up to 4%. The film is reconstructed at the face that the polarisation points away from, which can move a barrier by several tenths of an eV. It has doubts on the k-mesh.", "r²SCAN+rVV10": 1.85, "PBEsol": 1.55, "LDA": 1.5, "RPBE": 1.61, "TASK": 2.21}], "agreement": {"margin": 0.05, "all methods": {"on_each_member's_sign": {"agree": 3, "disagree": 0}, "on_each_pair's_order": {"agree": 3, "disagree": 0}}, "PBEsol against r²SCAN+rVV10": {"on_each_member's_sign": {"agree": 3, "disagree": 0}, "on_each_pair's_order": {"agree": 3, "disagree": 0}, "mean_difference": -0.323, "mean_absolute_difference_as_percent_of_the_mean_size": 15.0, "mean_absolute_difference_in_changes_between_members_as_percent_of_their_mean_size": 6.6}, "LDA against r²SCAN+rVV10": {"on_each_member's_sign": {"agree": 3, "disagree": 0}, "on_each_pair's_order": {"agree": 3, "disagree": 0}, "mean_difference": -0.4, "mean_absolute_difference_as_percent_of_the_mean_size": 18.6, "mean_absolute_difference_in_changes_between_members_as_percent_of_their_mean_size": 16.4}, "RPBE against r²SCAN+rVV10": {"on_each_member's_sign": {"agree": 3, "disagree": 0}, "on_each_pair's_order": {"agree": 3, "disagree": 0}, "mean_difference": -0.233, "mean_absolute_difference_as_percent_of_the_mean_size": 10.9, "mean_absolute_difference_in_changes_between_members_as_percent_of_their_mean_size": 9.8}, "TASK against r²SCAN+rVV10": {"on_each_member's_sign": {"agree": 3, "disagree": 0}, "on_each_pair's_order": {"agree": 3, "disagree": 0}, "mean_difference": 0.43, "mean_absolute_difference_as_percent_of_the_mean_size": 20.0, "mean_absolute_difference_in_changes_between_members_as_percent_of_their_mean_size": 29.5}}}, {"quantity": "the upward polarisation in the film's middle, as a share of the bulk's at the same strain, after relaxing from the upward state", "methods_and_checks": ["Each is a shorted, periodic stack at 0 K, relaxed in r²SCAN+rVV10 in VASP from one domain, with interfaces that the learned potential PET-MAD proposed. The other methods are single points on that structure. The electrodes are strained onto the film, by amounts and in cells that can differ between members. An alloy is one ordered arrangement. A stack with an electrode of pure Fe, Co or Ni has collinear spin, and any other has no spin, even if it's magnetic. The barriers' changes on switching also miss our mark. Eight are a mean of 0.7 eV (130%) from measured ones, which is worse than guessing no change. SrRuO₃'s screening length on BaTiO₃ is 2.1 and 3.4 times two measured ones. An electrode twice as thick moved two stacks' changes by 0.05 eV (14 and 10%). Faces of nearly the same energy can have very different barriers, and the search can miss a lower one. Between HfO₂, Hf₀.₅Zr₀.₅O₂ and ZrO₂ on one electrode, beyond the usual shift between those films, 30% of the barriers differed by over 0.25 eV (14% of their mean), and the worst by 2.5 eV, which can reverse the change on switching. So such a difference may come from the face that was found, and not from the film or electrode."], "members": [{"member": "HfO₂", "note": "Its cell has 79 Å², with an electrode strained by up to 3%. It has doubts on the k-mesh.", "r²SCAN+rVV10": 1.03}, {"member": "Hf₀.₅Zr₀.₅O₂", "note": "Its cell has 79 Å², with an electrode strained by up to 3%.", "r²SCAN+rVV10": 1.04}, {"member": "ZrO₂", "note": "Its cell has 80 Å², with an electrode strained by up to 4%. The film is reconstructed at the face that the polarisation points away from, which can move a barrier by several tenths of an eV. It has doubts on the k-mesh.", "r²SCAN+rVV10": 1.07}]}, {"quantity": "the top electrode's electron barrier with the polarisation pointing away from it, less that with it pointing towards it, in eV", "methods_and_checks": ["Each is a shorted, periodic stack at 0 K, relaxed in r²SCAN+rVV10 in VASP from one domain, with interfaces that the learned potential PET-MAD proposed. The other methods are single points on that structure. The electrodes are strained onto the film, by amounts and in cells that can differ between members. An alloy is one ordered arrangement. A stack with an electrode of pure Fe, Co or Ni has collinear spin, and any other has no spin, even if it's magnetic. A barrier is the distance from the Fermi level to the film's band edge, extrapolated to its outermost cations along the straight line of the electrostatic potential at its middle's atoms, whose slope is the field. In a polar (001) fluorite that line is fitted with a tail from each face, which falls to 31% a plane, so its field is the one that the middle would have without the faces' distortions. A cubic electrode on a perovskite starts from one registry in both polarities, and otherwise each polarity has its own lowest interfaces. A change in their bonding can outweigh the imperfect screening, and reverse the sign. The barriers' changes on switching also miss our mark. Eight are a mean of 0.7 eV (130%) from measured ones, which is worse than guessing no change. SrRuO₃'s screening length on BaTiO₃ is 2.1 and 3.4 times two measured ones. An electrode twice as thick moved two stacks' changes by 0.05 eV (14 and 10%). Faces of nearly the same energy can have very different barriers, and the search can miss a lower one. Between HfO₂, Hf₀.₅Zr₀.₅O₂ and ZrO₂ on one electrode, beyond the usual shift between those films, 30% of the barriers differed by over 0.25 eV (14% of their mean), and the worst by 2.5 eV, which can reverse the change on switching. So such a difference may come from the face that was found, and not from the film or electrode."], "members": [{"member": "HfO₂", "note": "Its cell has 79 Å², with an electrode strained by up to 3%. It has doubts on the k-mesh.", "r²SCAN+rVV10": -0.26, "PBEsol": -0.27, "LDA": -0.27, "RPBE": -0.28, "TASK": -0.27}, {"member": "Hf₀.₅Zr₀.₅O₂", "note": "Its cell has 79 Å², with an electrode strained by up to 3%.", "r²SCAN+rVV10": -0.27, "PBEsol": -0.28, "LDA": -0.27, "RPBE": -0.29, "TASK": -0.28}, {"member": "ZrO₂", "note": "Its cell has 80 Å², with an electrode strained by up to 4%. The film is reconstructed at the face that the polarisation points away from, which can move a barrier by several tenths of an eV. It has doubts on the k-mesh.", "r²SCAN+rVV10": -0.39, "PBEsol": -0.39, "LDA": -0.38, "RPBE": -0.39, "TASK": -0.41}], "agreement": {"margin": 0.05, "all methods": {"on_each_member's_sign": {"agree": 3, "disagree": 0}, "on_each_pair's_order": {"agree": 2, "disagree": 0, "too_close_to_tell": 1}}, "PBEsol against r²SCAN+rVV10": {"on_each_member's_sign": {"agree": 3, "disagree": 0}, "on_each_pair's_order": {"agree": 2, "disagree": 0, "too_close_to_tell": 1}, "mean_difference": -0.00667, "mean_absolute_difference_as_percent_of_the_mean_size": 2.2, "mean_absolute_difference_in_changes_between_members_as_percent_of_their_mean_size": 7.7}, "LDA against r²SCAN+rVV10": {"on_each_member's_sign": {"agree": 3, "disagree": 0}, "on_each_pair's_order": {"agree": 2, "disagree": 0, "too_close_to_tell": 1}, "mean_difference": 0.0, "mean_absolute_difference_as_percent_of_the_mean_size": 2.2, "mean_absolute_difference_in_changes_between_members_as_percent_of_their_mean_size": 15.4}, "RPBE against r²SCAN+rVV10": {"on_each_member's_sign": {"agree": 3, "disagree": 0}, "on_each_pair's_order": {"agree": 2, "disagree": 0, "too_close_to_tell": 1}, "mean_difference": -0.0133, "mean_absolute_difference_as_percent_of_the_mean_size": 4.3, "mean_absolute_difference_in_changes_between_members_as_percent_of_their_mean_size": 15.4}, "TASK against r²SCAN+rVV10": {"on_each_member's_sign": {"agree": 3, "disagree": 0}, "on_each_pair's_order": {"agree": 2, "disagree": 0, "too_close_to_tell": 1}, "mean_difference": -0.0133, "mean_absolute_difference_as_percent_of_the_mean_size": 4.3, "mean_absolute_difference_in_changes_between_members_as_percent_of_their_mean_size": 7.7}}}, {"quantity": "the top electrode's effective screening length, in Å", "methods_and_checks": ["Each is a shorted, periodic stack at 0 K, relaxed in r²SCAN+rVV10 in VASP from one domain, with interfaces that the learned potential PET-MAD proposed. The other methods are single points on that structure. The electrodes are strained onto the film, by amounts and in cells that can differ between members. An alloy is one ordered arrangement. A stack with an electrode of pure Fe, Co or Ni has collinear spin, and any other has no spin, even if it's magnetic. A barrier is the distance from the Fermi level to the film's band edge, extrapolated to its outermost cations along the straight line of the electrostatic potential at its middle's atoms, whose slope is the field. In a polar (001) fluorite that line is fitted with a tail from each face, which falls to 31% a plane, so its field is the one that the middle would have without the faces' distortions. The effective screening length is ε₀ times the barrier's change on switching, over the displacement field's. A cubic electrode on a perovskite starts from one registry in both polarities, and otherwise each polarity has its own lowest interfaces. A change in their bonding can outweigh the imperfect screening, and reverse the sign. The barriers' changes on switching also miss our mark. Eight are a mean of 0.7 eV (130%) from measured ones, which is worse than guessing no change. SrRuO₃'s screening length on BaTiO₃ is 2.1 and 3.4 times two measured ones. An electrode twice as thick moved two stacks' changes by 0.05 eV (14 and 10%). Faces of nearly the same energy can have very different barriers, and the search can miss a lower one. Between HfO₂, Hf₀.₅Zr₀.₅O₂ and ZrO₂ on one electrode, beyond the usual shift between those films, 30% of the barriers differed by over 0.25 eV (14% of their mean), and the worst by 2.5 eV, which can reverse the change on switching. So such a difference may come from the face that was found, and not from the film or electrode."], "members": [{"member": "HfO₂", "note": "Its cell has 79 Å², with an electrode strained by up to 3%. It has doubts on the k-mesh.", "r²SCAN+rVV10": -0.02}, {"member": "Hf₀.₅Zr₀.₅O₂", "note": "Its cell has 79 Å², with an electrode strained by up to 3%.", "r²SCAN+rVV10": -0.021}, {"member": "ZrO₂", "note": "Its cell has 80 Å², with an electrode strained by up to 4%. The film is reconstructed at the face that the polarisation points away from, which can move a barrier by several tenths of an eV. It has doubts on the k-mesh.", "r²SCAN+rVV10": -0.029}]}, {"quantity": "the field along the polarisation, in MV/cm", "methods_and_checks": ["Each is a shorted, periodic stack at 0 K, relaxed in r²SCAN+rVV10 in VASP from one domain, with interfaces that the learned potential PET-MAD proposed. The other methods are single points on that structure. The electrodes are strained onto the film, by amounts and in cells that can differ between members. An alloy is one ordered arrangement. A stack with an electrode of pure Fe, Co or Ni has collinear spin, and any other has no spin, even if it's magnetic. A barrier is the distance from the Fermi level to the film's band edge, extrapolated to its outermost cations along the straight line of the electrostatic potential at its middle's atoms, whose slope is the field. In a polar (001) fluorite that line is fitted with a tail from each face, which falls to 31% a plane, so its field is the one that the middle would have without the faces' distortions. A cubic electrode on a perovskite starts from one registry in both polarities, and otherwise each polarity has its own lowest interfaces. A change in their bonding can outweigh the imperfect screening, and reverse the sign. The barriers' changes on switching also miss our mark. Eight are a mean of 0.7 eV (130%) from measured ones, which is worse than guessing no change. SrRuO₃'s screening length on BaTiO₃ is 2.1 and 3.4 times two measured ones. An electrode twice as thick moved two stacks' changes by 0.05 eV (14 and 10%). Faces of nearly the same energy can have very different barriers, and the search can miss a lower one. Between HfO₂, Hf₀.₅Zr₀.₅O₂ and ZrO₂ on one electrode, beyond the usual shift between those films, 30% of the barriers differed by over 0.25 eV (14% of their mean), and the worst by 2.5 eV, which can reverse the change on switching. So such a difference may come from the face that was found, and not from the film or electrode."], "members": [{"member": "HfO₂", "note": "Its cell has 79 Å², with an electrode strained by up to 3%. It has doubts on the k-mesh.", "r²SCAN+rVV10": 1.48, "PBEsol": 1.56, "LDA": 1.52, "RPBE": 1.57, "TASK": 1.52}, {"member": "Hf₀.₅Zr₀.₅O₂", "note": "Its cell has 79 Å², with an electrode strained by up to 3%.", "r²SCAN+rVV10": 1.53, "PBEsol": 1.59, "LDA": 1.55, "RPBE": 1.62, "TASK": 1.57}, {"member": "ZrO₂", "note": "Its cell has 80 Å², with an electrode strained by up to 4%. The film is reconstructed at the face that the polarisation points away from, which can move a barrier by several tenths of an eV. It has doubts on the k-mesh.", "r²SCAN+rVV10": 2.19, "PBEsol": 2.19, "LDA": 2.16, "RPBE": 2.21, "TASK": 2.31}], "agreement": {"margin": 0.3, "all methods": {"on_each_member's_sign": {"agree": 3, "disagree": 0}, "on_each_pair's_order": {"agree": 2, "disagree": 0, "too_close_to_tell": 1}}, "PBEsol against r²SCAN+rVV10": {"on_each_member's_sign": {"agree": 3, "disagree": 0}, "on_each_pair's_order": {"agree": 2, "disagree": 0, "too_close_to_tell": 1}, "mean_difference": 0.0467, "mean_absolute_difference_as_percent_of_the_mean_size": 2.7, "mean_absolute_difference_in_changes_between_members_as_percent_of_their_mean_size": 11.3}, "LDA against r²SCAN+rVV10": {"on_each_member's_sign": {"agree": 3, "disagree": 0}, "on_each_pair's_order": {"agree": 2, "disagree": 0, "too_close_to_tell": 1}, "mean_difference": 0.01, "mean_absolute_difference_as_percent_of_the_mean_size": 1.7, "mean_absolute_difference_in_changes_between_members_as_percent_of_their_mean_size": 9.9}, "RPBE against r²SCAN+rVV10": {"on_each_member's_sign": {"agree": 3, "disagree": 0}, "on_each_pair's_order": {"agree": 2, "disagree": 0, "too_close_to_tell": 1}, "mean_difference": 0.0667, "mean_absolute_difference_as_percent_of_the_mean_size": 3.8, "mean_absolute_difference_in_changes_between_members_as_percent_of_their_mean_size": 9.9}, "TASK against r²SCAN+rVV10": {"on_each_member's_sign": {"agree": 3, "disagree": 0}, "on_each_pair's_order": {"agree": 2, "disagree": 0, "too_close_to_tell": 1}, "mean_difference": 0.0667, "mean_absolute_difference_as_percent_of_the_mean_size": 3.8, "mean_absolute_difference_in_changes_between_members_as_percent_of_their_mean_size": 11.3}}}]}